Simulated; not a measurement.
{"formula": "TmNiGa4", "space_group": "Cmcm", "property": "Seebeck coefficient against doping and temperature", "of": {"carriers": "electrons"}, "method": {"name": "Boltzmann equation at a constant relaxation time, on HSE06's bands without spin–orbit coupling, as our own script fitted them to its levels and r²SCAN's", "program": "Our DFT code and BoltzTraP2 26.3.1", "known_error": "In our tests on five undoped semimetals at 300 K, it had the wrong sign in two, and missed the measured coefficients by 8 to 79 μV/K, while it gave another, Fe₂VAl, a false gap of about 1 eV. In later tests with our DFT code on ScAs and WSi₂, whose bands overlap by over 1 eV, it had the right signs, and missed their small coefficients by up to 7 μV/K. Our only test on a doped crystal whose bands overlap by over 0.1 eV in r²SCAN was Cu₃SbSe₄, which is really a semiconductor, and there it missed measured coefficients by up to 370 μV/K. Those tests were with spin–orbit coupling."}, "notes": ["Each mass is that of one parabolic band with as many electrons and the same conductivity or Seebeck coefficient. Those are of the electrons alone, and count the undoped crystal's own among them. The Seebeck mass is null where no such band was found.", "The values without an axis are for grains of all orientations side by side.", "While one sign of carrier conducts, the coefficient depends on how the relaxation time changes with energy, and not on its length. The second set of values has scattering in proportion to the density of states, which in doped crystals missed measurements by more, nearly always falling short, and sometimes had the wrong sign. Among undoped semimetals it had the measured sign in CoSi, NbP, NbAs, TaAs and ScAs, but on r²SCAN's bands not in Fe₂VAl.", "Doping only moves the Fermi level in the static crystal's bands, which is crude at 10²¹ per cm³. Phonon drag and polarons are left out, and whether the crystal can be so doped or so heated isn't calculated.", "The remaining notes are on the crystal's structure and ground state.", "Tm is calculated as trivalent, with its 4f electrons held in the core, so their moment and levels are left out. Its PAW file is pslibrary's, regenerated with an added f projector that was set by agreement with VASP."], "caution": "Some of these results are doubtful; see the notes after them.", "structure": {"cell": {"a": 4.026, "b": 14.965, "c": 6.541}, "sites": [["Tm", "4c", 0, 0.3788, 0.25], ["Ni", "4c", 0, 0.7248, 0.25], ["Ga", "4a", 0, 0, 0], ["Ga", "4c", 0, 0.5695, 0.25], ["Ga", "8f", 0, 0.1848, 0.0516]], "relaxed_in": "r²SCAN", "starting_structure": "a calculated one from the Materials Project"}, "values": {"seebeck_coefficient_microvolt_per_K": null}, "ground_state": {"method": "r²SCAN", "program": "our DFT code", "energy_above_hull_meV_per_atom": 0, "magnetic_order_without_4f_moments": "none"}, "notes_on_the_results": {"notes": ["The fit to HSE06's levels misses by more than our check allows. The interpolation misses further points by about 36 meV and puts a band edge 73 meV beyond every calculated level, which is more than our check allows. So the figures are only a guide, and aren't counted as this crystal's values.", "The bands are r²SCAN's, corrected by a fit to HSE06's own levels at 69 k-points. Near the edges the fit misses a point that is left out of it by about 176 meV, on average.", "The bands have an overlap of 2.87 eV, against an overlap of 2.39 eV in r²SCAN. A narrow gap or an overlap can change much with the method, and these results with it. The 4f electrons of Tm are held in the core. That leaves out their moments, which would scatter the carriers, and their levels, which may lie in the gap and trap them.", "Within 0.3 eV of their bottom, the conduction bands have minima at the zone-boundary point k = (0.5, 0.5, 0) (2 valleys). Here k is in the reciprocal axes of the conventional cell. Valleys with a barrier of under 15 meV between them count as one.", "These bands leave out spin–orbit coupling, which our DFT code can't give with the PAW files that we made to hold 4f in the core. It would change the coefficient wherever it splits or moves a band's edge. In VASP's r²SCAN, the bands have an overlap of 2.42 eV with it, and an overlap of 2.34 eV without.", "BoltzTraP2 interpolated the bands from 768 k-points that symmetry leaves distinct, and misses further points in and around the overlap by about 36 meV.", "If the real crystal has a gap, even HSE06 may leave it too narrow or closed, since the structure was relaxed without one, which can move the bonds that set it.", "The undoped crystal's own electrons and holes change the coefficient by 10 μV/K or more up to 10²¹ per cm³ at 300 K, up to 10²¹ at 600 K and up to 10²¹ at 900 K, and the second set's often at heavier doping and lower temperature too. Those values, of which some even have their sign reversed, hang on the overlap, and on giving electrons and holes the same relaxation time.", "The undoped values hang on the overlap, and the coefficient above all on the assumption that electrons and holes have the same relaxation time.", "No doping that was calculated gives the coefficient the carriers' own sign, so they have no power factor."]}, "run_times": {"this_property": ["Our DFT code, r²SCAN single point with band energies, 9 runs (12 atoms, 320 k-points): from 11 s (bands at 42 k-points) to 28 s (bands at 124 k-points) on 16 vCPUs (Intel Xeon), summing to 2.7 min.", "Our DFT code, r²SCAN single point with band energies (12 atoms, 320 k-points, bands at 12 k-points): 28 s on 4 vCPUs (Intel Xeon).", "Gaussian-process model of a hybrid's correction to the bands, 5 runs: 1 to 2 s each on 4 vCPUs (AMD EPYC), summing to 6 s.", "Our DFT code, HSE06 single point with band energies, 4 runs (12 atoms, 36 k-points, light settings): from 2.2 min (bands at 13 k-points) to 4.1 min (bands at 18 k-points) on 16 vCPUs (Intel Xeon), summing to 13 min.", "BoltzTraP2, band interpolation and Boltzmann transport (12 atoms, 20 bands, 768 irreducible k-points): 28 s on 4 vCPUs (AMD EPYC).", "BoltzTraP2, band interpolation and search for valleys (12 atoms, 20 bands, 768 irreducible k-points): 20 s on 4 vCPUs (AMD EPYC).", "Together these used 4.2 vCPU-hours."]}}